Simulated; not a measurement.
{"formula": "Cs3LaY2S6", "space_group": "C2/m", "property": "band gap", "method": {"name": "HSE06, without phonons or spin–orbit coupling, but for the values that name the coupling", "program": "dft", "known_error": "In our tests on 150 semiconductors to which it gave 1 to 4 eV, HSE06 missed the measured gap by 0.3 eV on average, and was up to about 1 eV too narrow in ionic ones."}, "notes": ["HSE06's band edges were sought on its k-mesh, at points where the ground state's bands lie at or near their edges, and where its own levels pointed to a narrower gap. So a place that symmetry doesn't fix is usually taken from those bands, and is only rough.", "Coordinates of k are in the reciprocal axes of the conventional cell."], "structure": {"cell": {"a": 7.179, "b": 12.434, "c": 8.376, "beta": 106.6}, "sites": [["Cs", "2a", 0, 0, 0], ["Cs", "4g", 0, 0.3354, 0], ["La", "2d", 0, 0.5, 0.5], ["Y", "4h", 0, 0.1668, 0.5], ["S", "4i", 0.2156, 0, 0.6843], ["S", "8j", 0.2348, 0.327, 0.6854]], "relaxed_in": "r²SCAN+rVV10", "starting_structure": "a calculated one from the Alexandria database"}, "values": {"band_gap_eV": 3.16, "gap_type": "indirect", "valence_top_at": "Γ", "conduction_bottom_at": "zone-boundary point k = (0, 1, 0)", "least_direct_gap_eV": 3.4, "least_direct_gap_at": "near k = (0.5, 0.39, −0.5)", "band_gap_with_spin_orbit_eV": 3.12}, "ground_state": {"method": "r²SCAN+rVV10", "program": "dft", "energy_above_hull_meV_per_atom": 8, "band_gap_eV": 2.57, "magnetic_order": "none"}, "notes_on_the_results": {"notes": ["The gap with spin–orbit coupling is HSE06's, less the 0.04 eV that the coupling takes from the gap in r²SCAN on this structure."]}, "run_times": {"this_property": ["HSE06 single point with band energies (12 atoms, 30 k-points, bands at 7 k-points): 20 s on 16 vCPUs (Intel Xeon).", "r²SCAN single point, 2 runs (12 atoms): 10 s (24 k-points) and 36 s (108 k-points) on 4 vCPUs (Intel Xeon).", "r²SCAN single point with band energies, 2 runs (12 atoms, 24 k-points): 6 s (bands at 51 k-points) and 8 s (bands at 77 k-points) on 16 vCPUs (AMD EPYC).", "r²SCAN single point with band energies (12 atoms, 24 k-points, bands at 36 k-points): 18 s on 4 vCPUs (Intel Xeon).", "r²SCAN+SOC single point with band energies (12 atoms, 24 k-points, with a search for the band edges over many further k-points): 21 s on 16 vCPUs (AMD EPYC).", "Together these used 19 vCPU-minutes.", "Of these, the runs added for a study of the band edges with spin–orbit coupling (methods run: r²SCAN, r²SCAN+SOC) used 14 vCPU-minutes.", "A calculation may also rest on runs that weren't added for it."]}}